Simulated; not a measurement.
{"step": "CH3CO* → CH3* + CO*", "covered_by": "O*, 12 in the cell, or 11.9 a nm²", "face": "Rh(111)", "about": "Part of a network of reactions for the thermal atomic layer deposition of Rh on itself. The slab was cut from the crystal at rev-vdW-DF2's lattice (a = 3.811 Å), and is 6.6 Å thick, with its lowest 50% of atoms held. In rev-vdW-DF2's tests of this slab with Cl, CO and an adatom, a finer k-mesh than the energies' moved an energy of adsorption by up to 0.01 eV (0.6%), a wider cell (where the site was the same) by 0.04 eV (2.1%), and more held layers by 0.06 eV (3.0%), where the percentages are of those energies' mean size. The clean slab has no moment in rev-vdW-DF2, but r²SCAN+rVV10 has a magnetic state that is 3 meV an atom lower, which isn't used.", "method": "Plane-wave PAW DFT in our DFT code. rev-vdW-DF2 made the structures and vibrations, from starts that learned potentials proposed, and r²SCAN+rVV10, optB88-vdW and RPBE are single points on those structures. optB88-vdW is close kin to rev-vdW-DF2, so their agreement shows little. RPBE has no dispersion, so it binds large fragments too weakly, to the slab and to each other. A star marks what is adsorbed. Energies are electronic, with no zero-point energy unless they say so. PET-MAD ran with D3 dispersion. The slab is Rh64, with its lowest 32 atoms held, in a cell of 1.01 nm² by 25 Å, with a dipole correction. Its k-mesh is 2×2 shifted for structures and 3×3 shifted for energies, which are extrapolated from a Gaussian smearing of 0.2 eV. Each energy had a search for lower electronic states. rev-vdW-DF2's also tested for a magnet, and the other methods have spin only where it found one. In a bond or a structure the slab's atoms are marked (s) and the layer's (l), and z is from the slab's highest atom under the layer alone. Atoms count as bonded within 1.22 times the sum of their covalent radii plus 0.1 Å, and hollows of different stacking aren't told apart. Wavenumbers are with the slab held still, so by the reduced mass the stretch of a bond to one of its atoms is too low, by up to about half where that atom is much the lighter. The layer is held still too, so the stretch of a heavy atom's bond to one of its light atoms can be several times too low. The layer's copies are spectators, and whatever the equation names is added to them. Every structure has that same count, which stay whole on the slab but are arranged anew, and its energy is taken against the layer alone, as its own search arranged it, which needn't be the lowest way. What is added can squeeze the spectators into the rest of a small cell, which can cost more than on a wide face at this coverage. Only a metal atom that is added, bare or in a complex, may bond to spectators, and not if one of its ligands is their like. Any other bond to one counts as another species, and so as another step. Whether such a layer would form, or last at a process's temperature, isn't tested here. Each reactant and product is at its lowest found, in a cell of its own with the whole layer.", "the_layer_alone_in_rev-vdW-DF2": {"copies_by_their_bonds": {"O to 3 Rh": 12}}, "search": "The learned potential PET-MAD began 18 scans and 40 guesses with the bonds half made, tried tops in 112 further arrangements of the spectators, and refined the lowest. DFT tried 3 of its lowest paths, and a lower one may exist. Moves between sites, of the spectators too, are taken to be faster than the step.", "known_errors": ["Against 15 barriers of small molecules on Ru, Rh, Ir and NiAl, derived from measurements (three are those of functionals that match molecular beams, one of them RPBE), the mean absolute error was 0.41 eV (46% of the mean size) in rev-vdW-DF2, 0.50 (55%) in r²SCAN+rVV10, 0.35 (39%) in optB88-vdW and 0.16 (18%) in RPBE. On average rev-vdW-DF2 put the 7 from the gas 0.56 eV (77%) too low, the 5 splittings on the surface 0.29 eV (31%) too low and the 3 recombinations 0.28 eV (22%) too high. In rev-vdW-DF2, 29 differences between them of over 0.2 eV (0.87 on average) were 58% off, and 86% had the right sign. So rev-vdW-DF2 missed our pass mark (0.2 eV and 25%, with differences under 50% off and 85% right in sign). RPBE met it. Trends between faces are barely tested. No measured case had a halogen, a precursor or a large ligand, or was on Mo or a silicide.", "That check is of clean faces. Among spectators only two values were checked, water's binding among O on Ru and CO's barrier to burning among O on Rh (with 0.44 of a layer, against the measured 0.5), and the mean absolute error was 0.18 eV (20% of the mean size) in rev-vdW-DF2, 0.33 (37%) in r²SCAN+rVV10, 0.18 (21%) in optB88-vdW and 0.27 (30%) in RPBE. These are too few for a pass.", "A lower arrangement may exist. A fragment that is no step's reactant has seldom had such a start.", "Of 161 random states and tops on covered faces, a search twice as long from another seed found one lower by over 0.1 eV for 29 (18%), by 1.12 eV at most, and only a higher one for 25. It found one for 1 of the 2 that had none.", "In 14 random cases with no spin in the narrower cells, VASP's r²SCAN+rVV10 gave the saddles' heights over their two ends within 0.008 eV of this program's on average (1.0% of their mean size), and 0.04 eV at worst."], "outcome": "The top is a saddle that was converged on DFT's forces, with a negative curvature along its mode. DFT relaxations from its two sides gave the structures before and after it. Those could stop at 0.05 eV/Å, so either may be a shelf and no true minimum.", "top_above_the_reactants_eV": {"covered": {"rev-vdW-DF2": 1.29, "r²SCAN+rVV10": 1.26, "optB88-vdW": 1.32, "RPBE": 1.37, "range": "0.11 eV, 8% of their mean size (0.06 eV without RPBE)"}, "clean": {"rev-vdW-DF2": 1.09, "r²SCAN+rVV10": 1.06, "optB88-vdW": 1.17, "RPBE": 1.25}}, "top_above_the_products_eV": {"covered": {"rev-vdW-DF2": 1.65, "r²SCAN+rVV10": 1.75, "optB88-vdW": 1.69, "RPBE": 1.78, "range": "0.13 eV, 8% of their mean size (0.10 eV without RPBE)"}, "clean": {"rev-vdW-DF2": 1.54, "r²SCAN+rVV10": 1.61, "optB88-vdW": 1.47, "RPBE": 1.5}}, "reaction_energy_eV": {"covered": {"rev-vdW-DF2": -0.36, "r²SCAN+rVV10": -0.5, "optB88-vdW": -0.37, "RPBE": -0.41, "range": "0.14 eV, 34% of their mean size (0.14 eV without RPBE)", "signs": "agree"}, "clean": {"rev-vdW-DF2": -0.45, "r²SCAN+rVV10": -0.55, "optB88-vdW": -0.3, "RPBE": -0.25}}, "rise_of_the_top_from_the_clean_face_eV": {"rev-vdW-DF2": 1.0, "r²SCAN+rVV10": 1.03, "optB88-vdW": 0.86, "RPBE": 0.97, "range": "0.17 eV, 18% of their mean size (0.17 eV without RPBE)", "signs": "agree"}, "rates": {"about": "By transition-state theory, at kT/h over the highest in free energy of the top and the two sides, with no tunnelling, diffusion or count of equivalent paths. Where two fragments meet, a constant is per site, and is to be multiplied by both coverages. The adsorbate's atoms vibrate harmonically on a rigid slab, with imaginary modes and those under 50 cm⁻¹ raised to that, which understates the entropy of what is loosely bound. They leave out the layer's own vibrations and the entropy of its arrangements.", "°C": [200, 300, 400], "forward": {"rev-vdW-DF2_zero_point_change_to_the_top_eV": -0.05, "rev-vdW-DF2_prefactor_over_the_top_at_300_°C_per_s": "4.0e+12", "log10_rate_constant_per_s": {"rev-vdW-DF2": [-0.7, 1.7, 3.4], "r²SCAN+rVV10": [-0.3, 2.0, 3.6], "optB88-vdW": [-1.0, 1.4, 3.1], "RPBE": [-1.5, 1.0, 2.8], "range": [1.2, 1.0, 0.8], "range_without_RPBE": [0.7, 0.6, 0.5]}}, "backward": {"rev-vdW-DF2_zero_point_change_to_the_top_eV": 0.01, "rev-vdW-DF2_prefactor_over_the_top_at_300_°C_per_s": "2.2e+12", "log10_rate_constant_per_s": {"rev-vdW-DF2": [-5.3, -2.2, 0.0], "r²SCAN+rVV10": [-6.4, -3.1, -0.8], "optB88-vdW": [-5.7, -2.6, -0.3], "RPBE": [-6.7, -3.3, -1.0], "range": [1.4, 1.1, 1.0], "range_without_RPBE": [1.1, 0.9, 0.8]}}}, "in_rev-vdW-DF2": {"apart": {"CH3CO*": "C to 1 Rh", "CH3*": "C to 1 Rh", "CO*": "C to 1 Rh"}, "along_the_path": {"before": {"eV_against_the_top_on_the_structures_mesh": -1.29, "parting_C1–C5_Å": 1.51, "bonded": "C to 1 Rh"}, "top": {"eV_against_the_top_on_the_structures_mesh": 0.0, "parting_C1–C5_Å": 1.99, "bonded": "C to 1 Rh (×2)"}, "after": {"eV_against_the_top_on_the_structures_mesh": -0.44, "parting_C1–C5_Å": 2.49, "bonded": "C to 1 Rh; C to 3 Rh"}}, "at_the_top": {"bonds_to_the_slab_Å": {"C1–Rh(s)": [2.37], "C5–Rh(s)": [1.88]}, "own_bonds_Å": {"C1–H2": 1.09, "C1–H3": 1.09, "C1–H4": 1.09, "C5–O6": 1.16}, "bader_charge_e": 0.08, "bader_charges_e": {"C1": -0.13, "H2": 0.1, "H3": 0.08, "H4": 0.08, "C5": 1.0, "O6": -1.05}, "work_function_eV": {"the_layer_alone": 6.73, "with_it": 6.11}, "wavenumbers_cm-1": "363i 68 120 150 204 301 363 404 475 789 841 1180 1368 1406 1947 2991 3110 3131", "to_the_nearest_spectators_Å": ["H2–O(l) 2.24", "H2–O(l) 2.29", "C5–O(l) 2.63"], "structure_Å": "C1 0.00 0.00 2.51; H2 0.58 -0.84 2.14; H3 0.65 0.66 3.09; H4 -0.89 -0.33 3.05; C5 -0.85 1.69 1.90; O6 -1.07 2.38 2.80; Rh(s) -0.62 0.68 0.33; O(l) -0.74 -2.33 1.12; O(l) 1.96 -2.36 1.11; O(l) -3.33 2.12 1.13"}}, "run_times": ["a search for a fragment's layers with the learned potential PET-MAD (84 atoms): 712 s on 16 vCPUs (AMD EPYC).", "anneals by molecular dynamics, and relaxations with a learned potential, and not DFT (76 atoms): 110 s on one shared H100.", "relaxations with a learned potential, and not DFT (76 atoms): 1 s on one shared H100.", "rev-vdW-DF2 relaxation of a slab in our DFT code, 5 runs (76 atoms): 27 to 64 s each on 16 vCPUs (AMD EPYC).", "rev-vdW-DF2 single point on a slab in our DFT code, with a search for lower electronic states, 4 runs (76 to 82 atoms): 28 to 524 s each on 16 vCPUs (AMD EPYC, Intel Xeon).", "a search for a fragment's poses with the learned potential PET-MAD (70 atoms): 199 s on 16 vCPUs (AMD EPYC).", "a search for a step's saddles with the learned potential PET-MAD, 2 runs (70 to 82 atoms): 754 to 1,373 s each on 16 vCPUs (AMD EPYC, Intel Xeon).", "a search for a fragment's poses among spectators with the learned potential PET-MAD (82 atoms): 264 s on 16 vCPUs (Intel Xeon).", "rev-vdW-DF2 search for a saddle and its ends in our DFT code, with the learned potential PET-MAD choosing the steps (82 atoms): 1,476 s on 16 vCPUs (Intel Xeon).", "r²SCAN+rVV10 single point on a slab in our DFT code, with a search for lower electronic states, 2 runs (76 to 82 atoms): 192 to 195 s each on 16 vCPUs (AMD EPYC).", "optB88-vdW single point on a slab in our DFT code, with a search for lower electronic states, 2 runs (76 to 82 atoms): 55 to 63 s each on 16 vCPUs (AMD EPYC).", "RPBE single point on a slab in our DFT code, with a search for lower electronic states, 2 runs (76 to 82 atoms): 41 to 126 s each on 16 vCPUs (AMD EPYC).", "rev-vdW-DF2 force constants of an adsorbate by finite differences in our DFT code (82 atoms): 696 s on 16 vCPUs (AMD EPYC)."]}